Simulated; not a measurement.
{"formula": "NiAgAu", "space_group": "P4/nmm", "property": "electric field gradients and quadrupole couplings", "method": {"name": "r²SCAN", "program": "our DFT code", "known_error": "These runs use our DFT code's usual PAW data, as the ground state did."}, "notes": ["The gradients are for atoms at rest. Vzz is the tensor's principal value of largest size. A coupling is the size of eQVzz/h, for the isotope's tabulated quadrupole moment Q (Stone, IAEA, INDC(NDS)-0833, 2021).", "Spin–orbit coupling is left out, which can move the gradients at and beside Au. In our tests it moved some heavy elements' by next to nothing, and Bi's in Bi₂Se₃ by over half.", "The gradients are those of the magnetic state, whose order, uneven filling of the orbitals or slight distortion can give a site a gradient or an asymmetry that the structure's symmetry forbids. Where it makes a site's atoms differ, the largest is given. An NQR line leaves out the hyperfine field of that order, which would split it.", "The remaining notes are on the crystal's structure and ground state.", "r²SCAN can give a metal moments that are too large, or that the real one lacks, and can choose the wrong order."], "caution": "Some of these results are doubtful; see the notes after them.", "values": {"sites": {"Ni": {"Vzz_1e21_V_per_m2": -2.98, "asymmetry": 0.0, "isotope": "61Ni", "quadrupole_coupling_size_MHz": 11.7, "highest_NQR_line_MHz": 5.84}, "Ag": {"Vzz_1e21_V_per_m2": -0.59, "asymmetry": 0.0}, "Au": {"Vzz_1e21_V_per_m2": 0.86, "asymmetry": 0.0, "Vzz_axis": "along c (towards a neighbouring Ni)", "isotope": "197Au", "quadrupole_coupling_size_MHz": 11.4, "highest_NQR_line_MHz": 5.72}}}, "structure": {"origin_choice": 2, "cell": {"a": 2.879, "c": 10.936}, "sites": [["Ni", "2c", 0.25, 0.25, 0.057], ["Ag", "2c", 0.25, 0.25, 0.4054], ["Au", "2c", 0.25, 0.25, 0.7862]], "relaxed_in": "r²SCAN", "starting_structure": "a calculated one from the Alexandria database"}, "ground_state": {"method": "r²SCAN", "program": "our DFT code", "energy_above_hull_meV_per_atom": 91, "magnetic_order": "ferromagnetic", "kind_of_order_is_decided_in_this_method": false}, "notes_on_the_results": {"notes": ["By Löwdin's projections in our DFT code, Au's d orbitals hold 9.75 electrons, and dxy + dx²−y² − (dxz + dyz)/2 − dz² is 0.00, with z along the axis of Vzz. These counts move charge from anions to cations, so they compare only between sites with like neighbours, and to about 0.03 electron. A positive imbalance makes Vzz more positive, but uneven p orbitals, which aren't counted, often outweigh it.", "The gradient at Au is less sure than the known error says. Those of linear gold(I) were 11 to 38% too small, and those of square-planar gold(III) up to 1.9 mm/s off, most of all where the measured one is near zero.", "The gradient at Ni is less sure than the known error says. In our repeats of gradients over 0.3 × 10²¹ V/m² that passed our other checks, our DFT code's and VASP's sizes differed by over a quarter at 17 of 48 sites of Ni, against 4% of the sites of most other elements.", "At Ni and Ag, a coarser mesh of k-points may change the gradient by up to a quarter, or by 0.04 × 10²¹ V/m² where it is small.", "The remaining notes are on the crystal's structure and ground state.", "The magnetic order is undecided, since the lowest states are too close to rank with confidence."]}, "run_times": {"this_property": ["Our DFT code, r²SCAN single point with electric field gradients (6 atoms, 4,410 k-points, spin-polarised): 27 s on 16 vCPUs (Intel Xeon).", "Our DFT code, r²SCAN single point with electric field gradients on a coarser k-mesh as a check (6 atoms, 1,936 k-points, spin-polarised): 66 s on 4 vCPUs (Intel Xeon).", "Our DFT code, r²SCAN single point (6 atoms, 1,152 k-points, spin-polarised): 2.2 min on 4 vCPUs (Intel Xeon).", "Together these used 21 vCPU-minutes."]}}